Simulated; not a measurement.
{"formula": "Y3Fe7B2", "space_group": "P6_3/mmc", "property": "relaxed structure and formation energy", "method": {"name": "r²SCAN", "program": "dft", "known_error": "On magnetic metals in our tests, it missed measured formation enthalpies by 0.08 eV per atom and volumes by 2% on average. Its competing phases and elements may have used any of our builds. Put on one zero, their energies agreed within 0.13 meV per atom in nine of ten, but about one magnetic run in fifty ended in another state."}, "notes": ["A learned potential took the relaxation's first steps, and DFT finished it. No distortion of lower symmetry was looked for, except any that an order of spins or orbitals brings, so the crystal may be unstable against one.", "The hull is built from a list of measured and predicted phases of these elements, in the same method. Most of those were relaxed by a learned potential and then loosely by DFT, which in a few left the potential's cell as it was.", "In our tests the cohesive energies of 22 transition metals missed by 0.4 eV per atom on average, and a compound carries its elements' errors in proportion.", "The states at the Fermi level are averaged over about 0.1 eV.", "A label such as Y1 counts that element's sites, in the structure's order.", "The formation energy is relative to hcp Y (ferromagnetic in r²SCAN, unlike the real metal; the moments lower that metal by about 40 meV per Y atom), ferromagnetic bcc Fe and α-rhombohedral B.", "Our list of phases has no other structure of this formula, so none was compared.", "r²SCAN puts the magnetic metals Cr, Fe and Co too low in energy beside many of their compounds, so one that has been made can seem unstable, most of all where that element is among its competing phases. In our tests, the formation energies of CoSb, Co₂P, Zr₂Co, HfCo₂, FeGe, FeSi and Cr₃Si lay about 0.1 to 0.2 eV per atom above measured ones, but those of Pt's alloys with Cr or Fe (CrPt₃, FePt, FePt₃ and Fe₃Pt) lay about as far below.", "r²SCAN can give a metal moments that are too large, or that the real one lacks, and can choose the wrong order."], "caution": "Some of these results are doubtful; see the notes after them.", "structure": {"cell": {"a": 5.165, "c": 14.63}, "sites": [["Y", "2c", "1/3", "2/3", 0.25], ["Y", "4f", "1/3", "2/3", 0.0344], ["Fe", "2a", 0, 0, 0], ["Fe", "12k", 0.1651, 0.3302, 0.6463], ["B", "2b", 0, 0, 0.25], ["B", "2d", "1/3", "2/3", 0.75]], "relaxed_in": "r²SCAN", "before_relaxation": {"source": "a guess, made by putting other elements into another crystal's structure, and relaxing or resizing it with learned potentials", "space_group": "P6_3/mmc", "cell": {"a": 5.17, "c": 14.597}, "sites": [["Y", "2c", "1/3", "2/3", 0.25], ["Y", "4f", "1/3", "2/3", 0.0341], ["Fe", "2a", 0, 0, 0], ["Fe", "12k", 0.1657, 0.3314, 0.6469], ["B", "2b", 0, 0, 0.25], ["B", "2d", "1/3", "2/3", 0.75]]}}, "values": {"formation_energy_eV_per_atom": -0.13, "energy_above_hull_meV_per_atom": 51, "cohesive_energy_eV_per_atom": 4.91, "band_gap_eV": 0.0, "states_at_fermi_level_per_eV_per_atom": 0.42, "unenhanced_sommerfeld_coefficient_mJ_per_K2_per_mol_of_atoms": 0.98, "density_g_per_cm3": 6.67, "volume_Å3_per_atom": 14.09, "magnetic_order": "ferromagnetic", "kind_of_order_is_decided_in_this_method": false, "net_moment_μB_per_formula_unit": 13.17, "dimensions_of_bonding": 3, "is_polar": false, "nearest_neighbours_Å": {"Fe–B": 2.12, "Fe–Fe": 2.56, "Y–B": 2.98, "Y–Fe": 3.0}, "neighbours": {"Y1": "6 B at 2.98 Å, 12 Fe at 3.00 Å and 2 Y at 3.15 Å", "Y2": "12 Fe (3 at 3.02, 3 at 3.04 and 6 at 3.06 Å) and 4 Y at 3.15 Å", "Fe1": "6 Fe at 2.60 Å and 6 Y at 3.02 Å [icosahedron]", "Fe2": "2 B at 2.12 and 2.14 Å (89° apart), 5 Fe (2 at 2.56, 1 at 2.60 and 2 at 2.61 Å) and 5 Y (2 at 3.00, 1 at 3.04 and 2 at 3.06 Å) [1 more Fe at 3.03 Å]", "B1": "6 Fe at 2.12 Å and 3 Y at 2.98 Å [BFe₆Y₃ tricapped trigonal prism]", "B2": "6 Fe at 2.14 Å and 3 Y at 2.98 Å [BFe₆Y₃ tricapped trigonal prism]"}, "lowest_mixture_of_other_formulas": [{"formula": "Y2Fe14B", "space_group": "P4_2/mnm", "share_of_atoms": 0.708, "formation_energy_eV_per_atom": -0.089, "structure_is_from": "the Materials Project"}, {"formula": "YB2", "space_group": "P6/mmm", "share_of_atoms": 0.188, "formation_energy_eV_per_atom": -0.629, "structure_is_from": "the Materials Project"}, {"formula": "Y", "share_of_atoms": 0.104}], "energy_above_that_mixture_meV_per_atom": 51}, "notes_on_the_results": {"notes": ["The relaxed crystal is itself among the listed phases, one built by analogy with a form of Y₃Ni₇B₂.", "The magnetic order is undecided, since the lowest states are too close to rank with confidence."]}, "run_times": {"relaxation_and_ground_state": ["The learned potential PET-OMat, first guess at the structure, which DFT may not use (24 atoms): 11 s on 4 vCPUs (AMD EPYC).", "r²SCAN single point (24 atoms, 50 k-points, spin-polarised): 59 s on 4 vCPUs (Intel Xeon).", "r²SCAN single point, 6 runs (24 atoms, 147 k-points, spin-polarised, light settings): 31 s to 7.1 min each on 16 vCPUs (Intel Xeon), summing to 11 min.", "r²SCAN relaxation, 3 runs (24 atoms, spin-polarised): from 32 s (192 k-points, 5 steps) to 5.3 min (147 k-points, 9 steps) on 16 vCPUs (Intel Xeon), summing to 6.5 min.", "r²SCAN single point (24 atoms, 147 k-points, light settings): 19 s on 4 vCPUs (Intel Xeon).", "r²SCAN single point, 66 runs (spin-polarised): from 11 s to 4.2 min (both of those: 24 atoms, 147 k-points, light settings) on 16 vCPUs (Intel Xeon), summing to 92 min.", "r²SCAN single point with band energies (24 atoms, 400 k-points, bands at 87 k-points, spin-polarised): 68 s on 16 vCPUs (Intel Xeon).", "Together these used 30 vCPU-hours."]}}